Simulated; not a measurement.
{"formula": "LiRa2AtO6", "space_group": "Fm-3m", "property": "electric field gradients and quadrupole couplings", "method": {"name": "r²SCAN", "program": "dft", "known_error": "In our tests on 74 crystals, 83 quadrupole couplings of various elements lay typically 10% from the measured ones, and within 25% four times in five, though small ones can be far off."}, "notes": ["The gradients are for atoms at rest. Vzz is the tensor's principal value of largest size. A coupling is the size of eQVzz/h, for the isotope's tabulated quadrupole moment Q (Stone, IAEA, INDC(NDS)-0833, 2021).", "Spin–orbit coupling is left out, which can move the gradients at and beside At. In our tests it moved some heavy elements' by next to nothing, and Bi's in Bi₂Se₃ by over half.", "The remaining notes are on the crystal's structure and ground state.", "Nearly all the compounds of At and Ra from which the hull is built are copies of like elements' compounds, so a missing competing phase is likelier than usual.", "Spin–orbit coupling, left out unless a result names it, is strong in At. In our r²SCAN tests it raised four astatides' formation energies by 0.2 eV per At atom, lowered KAtF₄'s by as much, and narrowed the astatides' gaps by up to 0.9 eV.", "The gap in r²SCAN is typically 20 to 30% too narrow, by our tests."], "values": {"sites": {"Li": {"Vzz_1e21_V_per_m2": 0.0}, "Ra": {"Vzz_1e21_V_per_m2": 0.0}, "At": {"Vzz_1e21_V_per_m2": 0.0}, "O": {"Vzz_1e21_V_per_m2": 14.3, "asymmetry": 0.0, "Vzz_axis": "along ⟨100⟩ (towards a neighbouring At)", "isotope": "17O", "quadrupole_coupling_size_MHz": 8.85, "highest_NQR_line_MHz": 2.66}}}, "structure": {"cell": {"a": 8.505}, "sites": [["Li", "4a", 0, 0, 0], ["Ra", "8c", 0.25, 0.25, 0.25], ["At", "4b", 0.5, 0.5, 0.5], ["O", "24e", 0.2647, 0, 0]], "relaxed_in": "r²SCAN", "starting_structure": "a guess, made by putting other elements into another crystal's structure, with its cell estimated from like compounds, by learned potentials and a fit to DFT's volumes"}, "ground_state": {"method": "r²SCAN", "program": "dft", "energy_above_hull_meV_per_atom": 0, "magnetic_order": "none"}, "notes_on_the_results": {"notes": ["Among the atoms of O, Vzz lies along 3 different directions.", "By Löwdin's projections, O's p orbital along the axis of Vzz holds 1.43 electrons, and the two across it 1.79 each on average. These counts move charge from anions to cations, so they compare only between sites with like neighbours, and to about 0.03 electron. In our tests such counts followed large changes of a gradient, but not always those of about 10%."]}, "run_times": {"this_property": ["r²SCAN single point with electric field gradients (10 atoms, 6×6×6 k-mesh): 11 s on 4 vCPUs (Intel Xeon).", "r²SCAN single point (10 atoms, 6×6×6 k-mesh): 13 s on 4 vCPUs (Intel Xeon).", "Together these used 96 vCPU-seconds."]}}